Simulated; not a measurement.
{"property": "formation energy and charge levels of a defect in a 2D semiconductor or insulator", "host": "monolayer MoSe₂ (2H)", "formula": "MoSe2", "defect": "Ti on a site of Mo beside O on a site of Se", "symbol": "Ti_Mo–O_Se", "series": ["Atoms on a site of Mo, beside O on a site of Se, in monolayer MoSe₂, with what is put in changing", "Monolayers with Ti on the site of a cation beside O on the site of an anion, with the host changing"], "method": "Plane-wave PAW DFT in our DFT code, on a free-standing monolayer that repeats only in its plane, with no symmetry and no vibrations. r²SCAN+rVV10 made 63 rough relaxations in a cell of 48 sites at one k-point, from different sites, remade bonds, random moves and net spins, and from the lowest neutral shapes among 120 relaxations in a learned potential. The search had no starts from the learned potential PET-MAD. In 3,051 other cases its starts gave a neutral form over 0.1 eV (4% of a typical gap) below the other first starts' in 1.0%, and such a form of another defect in 2.4%. That test covered only neutral states. r²SCAN+rVV10 relaxed the lowest few at each charge in the main cell of 108 sites at Γ, and HSE06, which has no dispersion here, relaxed the lowest few of those, and each charge's shape at the next. r²SCAN+rVV10 also tried HSE06's lowest. rev-vdW-DF2 relaxed only r²SCAN+rVV10's lowest, or failing that HSE06's. Each of these three functionals has its own lattice, which is held. Forces were brought under 0.025 eV/Å. The charges from −2 to +2 were tried. The screened hybrid is a single point on HSE06's structure. It is r²SCAN with a share of exact exchange that follows the sheet's calculated screening, from 6% at short range to 100% at long range. Spin–orbit coupling is only in the values that name it, which are single points with any moment along the normal. Each listed charge's lowest state in the main cell was tested by our DFT code's search for lower electronic states. A charged cell is corrected to a lone defect by our own form of the dielectric-slab correction (after Komsa and others, Phys. Rev. X 4, 031044), with r²SCAN+rVV10's static polarisabilities and the far atoms' potentials.", "lab_check_and_known_error": "This kind missed its lab check for levels, sites and ionisation energies, and passed it for the type of doping. The levels were measured by tunnelling in Mo and W dichalcogenides on substrates, while these sheets are free, and are themselves uncertain by 0.1 to 0.35 eV. With spin–orbit shifts added, HSE06's one-electron levels missed 21 measured depths by 0.30 eV on average (14% of the gap, against a mark of 10%), mostly by being shallower, and ordered 87% of clearly different pairs rightly. Its charge transition levels missed 12 by 0.29 eV (15%), the screened hybrid's by 0.27 (14%), and both ordered only 55% rightly. HSE06 had the measured type of doping in 24 of 26 cases, and the site, shape or spin in 10 of 14, some of them measured on thicker crystals, and two hosts' ionisation energies missed by 3% on average. Before doubtful measurements were set aside those were 25 of 29, 10 of 15 and, for three hosts, 6%. No formation energy was checked against a measurement. In r²SCAN+rVV10, and mostly in Mo and W dichalcogenides, a cell about twice as large moved formation energies and levels by 0.02 eV on average (under 1% of the mean energy or gap), though a shallow carrier's can move by 0.2. In that functional VASP repeated 49 formation energies to 0.02 eV on average (0.7% of their mean size), and 99 levels to under 0.01 eV (0.3% of the gap). In 59 cases from across this kind, a search with three times the starts found an HSE06 state that was over 0.1 eV lower (4% of a typical gap) at 10 of 195 charges, by up to 0.85 eV, though at none in a Mo or W dichalcogenide.", "definitions": "A defect counts as named while its guests stay near their sites and no other atom leaves its own by most of a bond. Other defects of the same atoms, such as swaps, weren't searched in full. Charge transition levels are thermodynamic, between the lowest shapes and spins found at each charge, and include the weakly screened energy of charging a sheet in vacuum. Of the band gaps, only the screened hybrid's and G₀W₀'s have that energy too, so a level just beyond another method's edge (a negative depth) can be inside a free sheet's gap. The screened hybrid's depths can be a few tenths of an eV too large, as its gap is mostly wider than G₀W₀'s and lacks spin–orbit coupling. A substrate or a dielectric would narrow the gap, and make donors and acceptors shallower. A carrier spreads over the cell if its mean weight on the outer half of the atoms is over 60% of that on all. A charge that is only such a carrier isn't counted, and a method that doesn't hold a charge has no value for its levels. A defect that is positive at mid-gap acts as a donor, and one that is negative as an acceptor, while a neutral one may still be a deep trap. There two charges are given where a level lies within 0.1 eV, and a neutral defect's spread carrier counts as given up. The screening length is 2π times the in-plane polarisability. One-electron levels are Kohn–Sham eigenvalues above that method's valence band, aligned by the far atoms with no charge correction. They're among the ten bands on either side of the last filled one, less those that spread over the cell. Without spin or spin–orbit coupling each holds two electrons. HSE06's solid reservoirs have r²SCAN+rVV10's cells, which are scaled to its own minimum unless they hold layers, chains or molecules. In a limit that is rich in one of the host's elements, the monolayer sets the other's, and no further compound is considered. A method in which the monolayer is unstable against its elements has no such limits. Heights count from the bent sheet, and nearest atoms are in Å from the defect's middle, with z along the normal. Moments are Hirshfeld's. A small v is a vacancy.", "notes": ["Ti_Mo–O_Se(+1) has another spin within 0.05 eV in HSE06, so its spin is undecided.", "Ti_Mo–O_Se(+1) has opposed moments in HSE06, which favours them, so it may be a broken-symmetry stand-in for the true spin state. Its largest moment is 0.4 μB there, and 0.3 in r²SCAN+rVV10.", "Ti_Mo–O_Se(0) has another spin within 0.05 eV in HSE06, so its spin is undecided.", "Ti_Mo–O_Se(0) has opposed moments in HSE06, which favours them, so it may be a broken-symmetry stand-in for the true spin state. Its largest moment is 0.4 μB there, and 0.3 in r²SCAN+rVV10.", "In HSE06 the level to the charge +2 lies well inside the valence band, and isn't listed."], "host_values": {"lattice_constants_Å": {"HSE06": [3.281], "r²SCAN+rVV10": [3.304], "rev-vdW-DF2": [3.304]}, "bonds_in_HSE06_Å": {"Mo–Se": [2.51]}, "band_gap_eV": {"HSE06": 1.98, "screened hybrid": 2.44, "r²SCAN+rVV10": 1.57, "rev-vdW-DF2": 1.49, "r²SCAN+rVV10 with spin–orbit coupling": 1.46, "G₀W₀ from r²SCAN, on HSE06's structure": 2.18}, "valence_band_from_the_vacuum_eV": {"HSE06": -5.72, "screened hybrid": -5.99, "r²SCAN+rVV10": -5.58, "rev-vdW-DF2": -5.53, "r²SCAN+rVV10 with spin–orbit coupling": -5.48}, "static_screening_length_in_r²SCAN+rVV10_Å": 49.5, "carriers_trapped_by_the_perfect_sheet": {"about": "In the same cells and methods, the sheet with no defect was searched for a pair of holes or of electrons that traps itself, from joined atoms and broken bonds, and in HSE06 for a single carrier, from a few distortions. A positive depth means that they are lower trapped than in the band, and a negative one that the state is metastable. No barrier to trapping was calculated, and none of this was checked against a measurement.", "states": [{"carriers": "an electron", "structure_in_HSE06": "No bond is made or broken. The largest moment is 0.53 μB, on Mo.", "transition": "(0/-1)", "below_the_conduction_band_eV": {"HSE06": -0.29, "screened hybrid": -0.07}}]}, "formation_energy_eV_per_formula_unit": {"HSE06": -2.31, "r²SCAN+rVV10": -2.05, "rev-vdW-DF2": -1.85}}, "formation_energy_when_neutral_eV": {"from hcp Ti, O₂ gas, bcc Mo and solid Se (P3_121)": {"HSE06": -1.89, "r²SCAN+rVV10": -2.41, "rev-vdW-DF2": -2.34}, "on the two limits": "They are lower bounds, since a guest's own compounds with the host's elements may form first, which can raise them by several eV.", "Mo-rich, with Ti from hcp Ti and O from O₂ gas": {"HSE06": -3.05, "r²SCAN+rVV10": -3.43, "rev-vdW-DF2": -3.26}, "Se-rich, with Ti from hcp Ti and O from O₂ gas": {"HSE06": -4.2, "r²SCAN+rVV10": -4.45, "rev-vdW-DF2": -4.19}}, "energy_to_part_it_into_its_two_neutral_defects_eV": {"HSE06": 0.44, "r²SCAN+rVV10": 0.42, "rev-vdW-DF2": 0.47}, "charge_with_the_Fermi_level_at_mid_gap": {"HSE06": "-1", "screened hybrid": "-1", "r²SCAN+rVV10": "-1", "rev-vdW-DF2": "-1"}, "charges_stable_within_the_gap": {"HSE06": [0, -1, -2], "screened hybrid": [1, 0, -1, -2]}, "charge_transition_levels": [{"transition": "(+1/0)", "from_the_vacuum_eV": {"HSE06": -5.78, "screened hybrid": -5.79, "r²SCAN+rVV10": -5.77, "r²SCAN+rVV10 with spin–orbit coupling": -5.73}, "above_the_valence_band_eV": {"HSE06": -0.06, "screened hybrid": 0.2, "r²SCAN+rVV10": -0.19, "r²SCAN+rVV10 with spin–orbit coupling": -0.25}, "below_the_conduction_band_eV": {"HSE06": 2.04, "screened hybrid": 2.24, "r²SCAN+rVV10": 1.76, "r²SCAN+rVV10 with spin–orbit coupling": 1.71}}, {"transition": "(0/-1)", "from_the_vacuum_eV": {"HSE06": -4.96, "screened hybrid": -4.97, "r²SCAN+rVV10": -4.96, "rev-vdW-DF2": -4.94, "r²SCAN+rVV10 with spin–orbit coupling": -4.95}, "above_the_valence_band_eV": {"HSE06": 0.77, "screened hybrid": 1.02, "r²SCAN+rVV10": 0.62, "rev-vdW-DF2": 0.59, "r²SCAN+rVV10 with spin–orbit coupling": 0.53}, "below_the_conduction_band_eV": {"HSE06": 1.21, "screened hybrid": 1.42, "r²SCAN+rVV10": 0.95, "rev-vdW-DF2": 0.9, "r²SCAN+rVV10 with spin–orbit coupling": 0.93}}, {"transition": "(-1/-2)", "from_the_vacuum_eV": {"HSE06": -3.99, "screened hybrid": -4.0, "r²SCAN+rVV10": -4.01, "rev-vdW-DF2": -4.05, "r²SCAN+rVV10 with spin–orbit coupling": -4.0}, "above_the_valence_band_eV": {"HSE06": 1.73, "screened hybrid": 1.98, "r²SCAN+rVV10": 1.57, "rev-vdW-DF2": 1.48, "r²SCAN+rVV10 with spin–orbit coupling": 1.48}, "below_the_conduction_band_eV": {"HSE06": 0.24, "screened hybrid": 0.45, "r²SCAN+rVV10": 0.0, "rev-vdW-DF2": 0.01, "r²SCAN+rVV10 with spin–orbit coupling": -0.02}}], "agreement_of_the_methods": "HSE06, r²SCAN+rVV10 and rev-vdW-DF2 agree on the sign of the formation energy from the elements, and span 0.52 eV, or 22% of the largest. HSE06, screened hybrid, r²SCAN+rVV10 and rev-vdW-DF2 agree on its charge at mid-gap. From the vacuum, the 3 functionals' (+1/0) levels span 0.02 eV, or 1% of HSE06's gap. From the vacuum, the 4 functionals' (0/-1) levels span 0.03 eV, or 2% of HSE06's gap. From the vacuum, the 4 functionals' (-1/-2) levels span 0.06 eV, or 3% of HSE06's gap.", "states": [{"charge": 1, "method": "HSE06", "net_spin_μB": 1, "structure": "One Ti lies 0.18 Å sideways from a site of Mo, with 1 O at 1.92 Å, 5 Se at 2.55 (×2), 2.57 (×2) and 2.60 Å and 6 Mo at 3.11 (×2), 3.34 (×2) and 3.48 (×2) Å. One O lies 0.76 Å inwards from a site of Se, with 1 Ti at 1.92 Å and 2 Mo at 2.07 Å. The two sites are 2.51 Å apart. The Ti and the O are 1.92 Å apart.", "largest_moments_μB": ["Mo 0.43", "Mo 0.43", "Mo -0.36", "Mo -0.36", "Mo 0.29", "Mo 0.29", "Ti 0.20"], "Bader_charges_e": ["Ti +1.75", "O -1.16"], "one_electron_levels_in_the_gap_eV": {"HSE06": ["0.73: up, empty, 59% on Mo, 29% on Se, 10% on Ti", "1.69: up, empty, 76% on Mo, 23% on Se", "0.56: down, empty, 62% on Mo, 24% on Se, 11% on Ti", "0.67: down, empty, 53% on Mo, 30% on Se, 13% on Ti"], "r²SCAN+rVV10 with spin–orbit coupling": ["0.10: empty", "0.22: empty", "0.26: empty"]}, "charge_correction_eV": 0.69, "nearest_atoms": ["Ti 0.00 -0.86 -0.03", "O 0.00 0.86 0.82", "Mo 1.55 1.83 -0.15", "Mo -1.55 1.83 -0.14", "Se -1.64 -1.95 1.59", "Se 1.64 -1.95 1.59", "Se -1.66 -1.99 -1.64", "Se 1.66 -1.99 -1.64", "Se 0.00 0.91 -1.94", "Se -3.18 0.87 1.57", "Se 3.17 0.87 1.57", "Se -1.60 3.65 1.58", "Se 1.60 3.65 1.58", "Mo 1.68 -3.91 0.00", "Mo -1.68 -3.91 0.00", "Mo -3.33 -1.05 -0.03", "Mo 3.33 -1.06 -0.04", "Mo 0.00 4.63 -0.08"], "next_states_found": [{"higher_by_eV": {"HSE06": 0.04}, "net_spin_μB": 3, "structure": "One Ti lies 0.18 Å sideways from a site of Mo, with 1 O at 1.94 Å, 5 Se at 2.55 (×2), 2.57 (×2) and 2.60 Å and 6 Mo at 3.11 (×2), 3.34 (×2) and 3.48 (×2) Å. One O lies 0.74 Å inwards from a site of Se, with 1 Ti at 1.94 Å and 2 Mo at 2.07 Å. The two sites are 2.51 Å apart. The Ti and the O are 1.94 Å apart."}]}, {"charge": 0, "method": "HSE06", "net_spin_μB": 0, "structure": "One Ti lies 0.19 Å sideways from a site of Mo, with 1 O at 1.93 Å, 5 Se at 2.54 (×2) and 2.58 (×3) Å and 6 Mo at 3.03, 3.10, 3.26, 3.38, 3.46 and 3.51 Å. One O lies 0.74 Å inwards from a site of Se, with 1 Ti at 1.93 Å and 2 Mo at 2.04 and 2.06 Å. The two sites are 2.52 Å apart. The Ti and the O are 1.93 Å apart.", "largest_moments_μB": ["Mo 0.44", "Mo -0.43", "Mo -0.32", "Mo 0.31", "Mo 0.11", "Mo -0.07"], "Bader_charges_e": ["Ti +1.73", "O -1.16"], "one_electron_levels_in_the_gap_eV": {"HSE06": ["0.78: up, empty, 56% on Mo, 28% on Se, 12% on Ti", "0.89: down, empty, 58% on Mo, 30% on Se, 10% on Ti", "1.86: down, empty, 77% on Mo, 22% on Se"], "r²SCAN+rVV10 with spin–orbit coupling": ["0.26: empty", "0.37: empty"]}, "nearest_atoms": ["Ti 0.03 -0.86 -0.05", "O -0.03 0.86 0.83", "Mo -1.55 1.81 -0.14", "Mo 1.55 1.76 -0.14", "Se -1.64 -1.94 1.59", "Se 1.62 -1.95 1.59", "Se -1.66 -1.99 -1.63", "Se 1.64 -2.00 -1.67", "Se -0.01 0.89 -1.94", "Se -3.19 0.86 1.57", "Se 3.17 0.87 1.59", "Se 1.59 3.62 1.57", "Se -1.61 3.64 1.58", "Mo 3.29 -1.02 -0.04", "Mo 1.67 -3.91 -0.01", "Mo -1.70 -3.91 0.00", "Mo -3.35 -1.06 -0.03", "Mo -0.01 4.63 -0.07"], "next_states_found": [{"higher_by_eV": {"HSE06": 0.03}, "net_spin_μB": 2, "structure": "One Ti lies 0.19 Å sideways from a site of Mo, with 1 O at 1.94 Å, 5 Se at 2.53, 2.55 and 2.58 (×3) Å and 6 Mo at 3.03, 3.11, 3.24, 3.39, 3.46 and 3.52 Å. One O lies 0.73 Å inwards from a site of Se, with 1 Ti at 1.94 Å and 2 Mo at 2.04 and 2.07 Å. The two sites are 2.52 Å apart. The Ti and the O are 1.94 Å apart."}]}, {"charge": -1, "method": "HSE06", "net_spin_μB": 1, "structure": "One Ti lies 0.21 Å sideways from a site of Mo, with 1 O at 1.93 Å, 5 Se at 2.54 and 2.56 (×4) Å and 6 Mo at 3.03 (×2), 3.30 (×2) and 3.50 (×2) Å. One O lies 0.72 Å inwards from a site of Se, with 1 Ti at 1.93 Å and 2 Mo at 2.05 Å. The two sites are 2.51 Å apart. The Ti and the O are 1.93 Å apart.", "largest_moments_μB": ["Mo 0.39", "Mo 0.39", "Ti 0.07", "Mo 0.05", "Mo 0.05"], "Bader_charges_e": ["Ti +1.72", "O -1.16"], "one_electron_levels_in_the_gap_eV": {"HSE06": ["0.13: up, filled, 69% on Mo, 25% on Se, 6% on Ti", "0.21: up, filled, 53% on Mo, 31% on Se, 12% on Ti, 5% on O", "0.17 (×2): down, filled, 64% on Mo, 26% on Se, 8% on Ti", "1.09: down, empty, 58% on Mo, 31% on Se, 9% on Ti"], "r²SCAN+rVV10 with spin–orbit coupling": ["0.05: filled", "0.11: filled", "0.17: filled", "0.20: filled", "0.58: empty"]}, "charge_correction_eV": 0.75, "nearest_atoms": ["Ti 0.00 -0.85 -0.07", "O 0.00 0.85 0.85", "Mo -1.55 1.76 -0.14", "Mo 1.55 1.76 -0.14", "Se 1.62 -1.95 1.58", "Se -1.62 -1.95 1.58", "Se 1.65 -2.01 -1.66", "Se -1.65 -2.01 -1.66", "Se 0.00 0.86 -1.95", "Se 3.18 0.86 1.58", "Se -3.18 0.86 1.58", "Se -1.60 3.61 1.57", "Se 1.60 3.61 1.57", "Mo 3.30 -1.03 -0.05", "Mo -3.30 -1.03 -0.05", "Mo 1.69 -3.91 -0.01", "Mo -1.69 -3.91 -0.01", "Mo 0.00 4.62 -0.07"]}, {"charge": -2, "method": "HSE06", "net_spin_μB": 0, "structure": "One Ti lies 0.16 Å sideways from a site of Mo, with 1 O at 1.98 Å, 5 Se at 2.54 (×4) and 2.55 Å and 6 Mo at 3.06 (×2), 3.29 (×2) and 3.44 (×2) Å. One O lies 0.72 Å inwards from a site of Se, with 1 Ti at 1.98 Å and 2 Mo at 2.04 Å. The two sites are 2.51 Å apart. The Ti and the O are 1.98 Å apart.", "Bader_charges_e": ["Ti +1.71", "O -1.16"], "one_electron_levels_in_the_gap_eV": {"HSE06": ["0.27 (×2): filled, 62% on Mo, 28% on Se, 8% on Ti", "0.51: filled, 54% on Mo, 32% on Se, 10% on Ti"], "r²SCAN+rVV10 with spin–orbit coupling": ["0.15 (×2): filled", "0.27 (×2): filled", "0.49 (×2): filled"]}, "charge_correction_eV": 2.94, "nearest_atoms": ["Ti 0.00 -0.87 -0.10", "O 0.00 0.87 0.85", "Mo -1.54 1.78 -0.14", "Mo 1.54 1.78 -0.14", "Se 1.59 -1.91 1.58", "Se -1.59 -1.91 1.58", "Se 1.63 -1.98 -1.69", "Se -1.63 -1.98 -1.69", "Se 0.00 0.88 -1.95", "Se 3.17 0.87 1.57", "Se -3.17 0.87 1.57", "Se -1.60 3.63 1.58", "Se 1.60 3.63 1.58", "Mo 3.29 -1.02 -0.06", "Mo -3.29 -1.02 -0.06", "Mo -1.64 -3.89 -0.02", "Mo 1.64 -3.89 -0.02", "Mo 0.00 4.64 -0.07"]}], "run_times": ["r²SCAN+rVV10 single point in our DFT code (48 atoms): 16 s on 4 vCPUs (AMD EPYC).", "r²SCAN+rVV10 rough relaxations of the search, up to eight in turn, in our DFT code, 15 runs (48 atoms): 79 to 2,259 s each on 4 vCPUs (AMD EPYC 9755).", "relaxations with a learned potential, and not DFT (48 atoms): 3 s on one shared H100.", "r²SCAN+rVV10 single point in our DFT code, 6 runs (108 atoms): 47 to 304 s each on 16 vCPUs (AMD EPYC, AMD EPYC 9755, Intel Xeon 6975P-C).", "r²SCAN+rVV10 relaxation in our DFT code, 8 runs (108 atoms): 144 to 407 s each on 16 vCPUs (AMD EPYC 9755, Intel Xeon 6975P-C).", "HSE06 single point in our DFT code (108 atoms): 20 s on one H200.", "HSE06 relaxation in our DFT code, 10 runs (108 atoms): 16 to 29 s each on one H100.", "HSE06 search for a lower electronic state in our DFT code, 5 runs (108 atoms): 64 to 177 s each on one H100.", "screened hybrid single point in our DFT code (108 atoms): 43 s on one H200.", "screened hybrid single point with a search for a lower electronic state in our DFT code, 5 runs (108 atoms): 57 to 150 s each on one H100.", "rev-vdW-DF2 single point in our DFT code (108 atoms): 37 s on 16 vCPUs (AMD EPYC).", "rev-vdW-DF2 relaxation with a search for a lower electronic state in our DFT code, 5 runs (108 atoms): 171 to 516 s each on 16 vCPUs (AMD EPYC 9755).", "r²SCAN+rVV10 search for a lower electronic state in our DFT code, 4 runs (108 atoms): 702 to 854 s each on 16 vCPUs (AMD EPYC 9755, AMD EPYC 9845).", "r²SCAN+rVV10 spin–orbit single point in our DFT code (108 atoms): 20 s on one H200.", "r²SCAN+rVV10 spin–orbit single point with a search for a lower electronic state in our DFT code, 4 runs (108 atoms): 24 to 71 s each on one H100."]}